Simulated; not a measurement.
{"material": "amorphous In₉₅Zn₅ oxide", "nominal_atomic_percent": {"In": 38.38, "O": 59.6, "Zn": 2.02}, "how_its_cells_were_made": "The learned potential PET-MAD-S 1.6 cooled 6 melts of about 99 atoms (starting temperature 3300 to 3600 K) at 74 to 650 K/ps, with its pressure corrected to DFT's, to 45% of their starting temperature, and then to 300 K in a few ps. VASP, in r²SCAN+rVV10 without spin, then relaxed each glass's atoms and volume at 0 K. Springs kept the hot anions from pairing. So fast a quench leaves more disorder than a real glass has, and the composition may really crystallise or unmix.", "cell": "Number 1 of 6. One cell's values scatter about the glass's.", "atoms_in_the_cell": {"In": 38, "O": 59, "Zn": 2}, "structure": {"method": "A learned potential's quench, last relaxed in r²SCAN+rVV10 by our DFT code.", "cubic_cell_side_angstrom": 11.042, "positions_angstrom": {"In": [[10.17, 6.42, 3.5], [4.3, 2.07, 5.3], [4.58, 10.08, 0.55], [9.3, 3.02, 9.94], [5.32, 8.99, 8.67], [9.83, 2.37, 4.75], [4.39, 6.71, 4.2], [4.62, 3.76, 2.35], [9.93, 5.14, 6.8], [1.02, 2.65, 8.02], [2.13, 8.59, 2.83], [7.53, 10.17, 0.59], [6.49, 2.06, 10.98], [6.4, 5.43, 9.01], [6.93, 2.91, 7.19], [6.71, 1.08, 3.21], [3.32, 3.92, 10.13], [5.33, 6.91, 0.67], [3.93, 1.04, 8.62], [1.65, 4.68, 4.52], [7.06, 5.3, 5.01], [7.34, 11.01, 6.26], [1.12, 0.31, 5.89], [0.48, 3.4, 1.64], [4.35, 9.82, 5.7], [1.31, 0.58, 10.5], [9.74, 8.79, 6.11], [7.24, 8.65, 3.46], [3.83, 4.6, 7.09], [8.61, 7.86, 8.88], [10.72, 8.39, 0.35], [10.08, 10.37, 3.39], [0.7, 5.79, 9.46], [2.44, 0.88, 2.91], [1.93, 7.63, 6.34], [9.15, 0.06, 9.08], [2.31, 8.67, 9.45], [2.32, 5.92, 1.38]], "O": [[0.22, 6.0, 5.47], [4.71, 2.29, 10.18], [6.54, 3.11, 1.77], [8.6, 9.63, 7.66], [1.25, 6.64, 3.09], [9.65, 7.14, 1.63], [8.19, 10.36, 2.55], [1.11, 7.42, 8.21], [0.56, 9.77, 10.01], [2.68, 3.32, 5.71], [9.07, 6.99, 7.0], [2.06, 0.71, 7.64], [8.03, 1.27, 7.72], [10.66, 1.48, 9.38], [3.11, 0.32, 4.99], [4.22, 5.02, 0.71], [2.24, 2.23, 9.67], [9.58, 3.96, 0.77], [8.34, 1.17, 10.76], [0.53, 0.78, 3.91], [6.31, 7.29, 4.73], [4.75, 2.55, 7.34], [5.4, 10.69, 7.31], [6.12, 10.33, 10.05], [2.45, 4.1, 2.63], [4.37, 5.32, 8.99], [1.54, 7.31, 11.01], [10.87, 3.94, 3.57], [8.63, 2.0, 3.18], [6.28, 8.59, 1.55], [8.98, 9.36, 10.41], [9.28, 10.88, 5.29], [7.37, 3.56, 9.27], [9.89, 6.69, 10.01], [8.33, 5.38, 3.39], [5.97, 0.45, 1.36], [3.19, 8.45, 4.66], [4.27, 8.2, 10.43], [1.37, 4.55, 0.06], [4.31, 1.88, 3.18], [7.0, 5.95, 10.97], [3.08, 5.99, 5.68], [10.42, 4.22, 8.58], [6.2, 10.18, 4.59], [5.2, 4.75, 4.08], [2.01, 4.52, 8.26], [9.26, 8.28, 4.16], [6.13, 4.88, 6.87], [0.01, 2.12, 6.32], [3.15, 10.19, 2.03], [6.44, 1.81, 5.25], [8.55, 3.86, 5.91], [0.36, 9.44, 2.11], [6.64, 7.44, 8.53], [3.82, 7.21, 2.23], [3.53, 8.69, 7.49], [3.22, 10.62, 10.02], [1.26, 1.54, 1.3], [0.68, 9.26, 5.77]], "Zn": [[8.82, 5.89, 0.49], [8.3, 3.74, 2.34]]}}, "density": {"method": "The volume that VASP's r²SCAN+rVV10 gave after the learned potential's quench.", "known_error": "It was 4% from the measured density (root mean square) in 45 oxide glasses and dense films.", "g_per_cm3": 6.71}, "thermal_conductivity": {"method": "Calculated by the harmonic theory of Allen and Feldman, in r²SCAN+rVV10 without spin, by our plane-wave PAW DFT code. That relaxed the cell's atoms again at its volume, to 0.003 eV/Å, and found its force constants by perturbation theory, at 500 eV and Γ. They were interpolated to 4×4×4 wavevectors, with the long-ranged forces of the Born charges. A mode's diffusivity sums its couplings to the others by the heat flux, and we gave that sum's delta function a Gaussian's standard deviation of 0.97 meV, which is four spacings of the lower half of the modes. The modes have Bose–Einstein statistics, and the structure is frozen at every temperature. Anharmonicity, the long free paths of sound waves, any electrons' heat and a film's interfaces are left out.", "known_error": "It usually reads low, and it failed its check on films. For about 55 bulk oxide glasses at room temperature, it gave a median 0.8 of the measured value, and 0.65 to 1.1 for eight in ten. About a quarter of those were measured as diffusivities, which we multiplied by our own heat capacities. For 19 oxide and nitride films the median was 0.8 too, but that range was 0.5 to 1.6, and it predicted the changes between one laboratory's films no better than assuming none. In–Zn and In–Ga–Zn oxides read 0.45 to 0.75, and no oxide of Hf or Zr could be checked. Other temperatures are nearly unchecked, and the cold values can be much lower still, as Si₃N₄'s was at 100 K.", "cautions": ["Some of these results are doubtful; see the notes after them."], "at_300_k_w_per_m_k": 0.766, "along_x_y_and_z_at_300_k_w_per_m_k": [0.812, 0.729, 0.756], "by_temperature_w_per_m_k": {"100 K": 0.442, "150 K": 0.573, "200 K": 0.663, "250 K": 0.724, "300 K": 0.766, "400 K": 0.815, "500 K": 0.842, "600 K": 0.858}, "notes_on_the_results": {"cautions": ["In this cell, the Bragg reflections are near or over our limit for a glass, so there may be some crystalline order."]}}, "dielectric_response": {"method": "Perturbation theory in r²SCAN+rVV10 by our DFT code, on a shifted 2×2×2 mesh, with the ions' part from the harmonic modes at Γ. One soft mode can dominate that part in a cell.", "known_error": "These weren't themselves checked against measurements. In 356 oxide cells both constants were a median 2% above those of a method in VASP, whose static constant erred by about 25% against measured oxides. That one was 1.6 to 1.8 times too high for five of nine films with much La or Zr, and only 0.4 to 0.6 of the four highest measured constants, those of Nb₂O₅, SrTa₂O₆, LaLuO₃ and a bismuth borate.", "electronic_dielectric_constant": 4.53, "static_dielectric_constant": 16.2, "mean_born_charges_e": {"In": 3.22, "O": -2.15, "Zn": 2.16}}, "notes_on_the_results": {"remarks": ["4 of the 6 melts showed Bragg peaks at first, and ended amorphous only when cooled again, faster."]}, "run_times": ["r²SCAN+rVV10 relaxation, perturbation theory with a field and Allen–Feldman sums in our DFT code (99 atoms): 919 s on 16 vCPUs (AMD EPYC)."]}